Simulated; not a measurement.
{"formula": "Bi2MnTe4", "space_group": "C2/m", "property": "altermagnetism and spin splitting", "method": {"name": "r²SCAN+rVV10", "program": "dft", "known_error": "Its classing of a given order agreed with a second analysis for all 137 antiferromagnets in our tests, so it is as sure as the calculated order and structure."}, "notes": ["The values leave out spin–orbit coupling.", "The remaining notes are on the crystal's structure and ground state.", "A non-collinear magnetic order, of which none was calculated, may be lower.", "The ground state's band edges weren't searched for again with spin–orbit coupling, so its gap with that may be too wide. The ground state's two gaps alone don't show whether spin–orbit coupling has inverted the bands.", "Without spin–orbit coupling, the gap in r²SCAN+rVV10 of a compound of Pb, Bi or Po can be far wider than the real one, as it is in PbTe and Bi₂Te₃.", "With spin–orbit coupling a gap in r²SCAN+rVV10 is usually too narrow, unless the bands are inverted, so it needn't be nearer the real one than the gap without.", "r²SCAN+rVV10 can choose the wrong magnetic order, or give one to a crystal that really has none."], "caution": "The crystal's structure or ground state is in some doubt; see the notes after the results.", "values": {"is_altermagnet": false, "largest_spin_moment_within_a_sphere_μB": 4.43}, "measured": ["Measured on Mn(BiTe2)2 (R-3m): ordered moment 4.04 μB (for Mn, 10 K, neutron powder diffraction)."], "structure": {"cell": {"a": 14.202, "b": 4.324, "c": 16.332, "beta": 115.98}, "sites": [["Bi", "4i", 0.2228, 0, 0.3756], ["Bi", "4i", 0.3531, 0, 0.1377], ["Mn", "2a", 0, 0, 0], ["Mn", "2c", 0, 0, 0.5], ["Te", "4i", 0.0179, 0, 0.1772], ["Te", "4i", 0.168, 0, 0.6809], ["Te", "4i", 0.3411, 0, 0.9528], ["Te", "4i", 0.4051, 0, 0.5617]], "relaxed_in": "r²SCAN+rVV10", "starting_structure": "a guess, made by putting other elements into another crystal's structure, and relaxing or resizing it with learned potentials"}, "ground_state": {"method": "r²SCAN+rVV10", "program": "dft", "energy_above_hull_meV_per_atom": 25, "magnetic_order": "antiferromagnetic"}, "notes_on_the_results": {"notes": ["In the calculated order, spins are parallel out to 4.32 Å, and opposed in all of the Mn1–Mn1 pairs at 7.42 Å and in all of the Mn2–Mn2 pairs at 7.42 Å. An element's sites are numbered as they come in the structure. The real crystal's pattern can be another.", "It isn't an altermagnet, since a translation takes one spin's atoms to the other's, which makes the two spins' bands the same at every k-point. None of the orders that were searched is one.", "The remaining notes are on the crystal's structure and ground state.", "Another structure of this formula, a measured one (COD 7210230) in space group R-3m, lies 13 meV per atom below the crystal."]}}